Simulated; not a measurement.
{"formula": "Zr5Si3", "space_group": "I4/mcm", "property": "plasma frequency and Fermi velocity", "method": {"name": "r²SCAN", "program": "The DFT code and BoltzTraP2 26.3.1", "known_error": "In our tests on 28 metals, its plasma frequencies missed the measured ones by 13% in the median and were mostly too high, most of all in the magnets Fe and FeSn, at 1.7 and 2.6 times the measured."}, "notes": ["BoltzTraP2 interpolated the bands from 3272 irreducible k-points. The sums over the Fermi surface are at 300 K, without spin–orbit coupling. The plasma frequency is Drude's, unscreened. All electrons are taken to have one mean free path λ, which isn't calculated. Correlations that make electrons heavier are left out."], "caution": "The crystal's structure or ground state is in some doubt; see the notes after the results.", "structure": {"cell": {"a": 10.666, "c": 5.342}, "sites": [["Zr", "4b", 0, 0.5, 0.25], ["Zr", "16k", 0.0809, 0.2139, 0], ["Si", "4a", 0, 0, 0.25], ["Si", "8h", 0.1601, 0.6601, 0]], "relaxed_in": "r²SCAN", "starting_structure": "a calculated one from the Alexandria database"}, "values": {"plasma_frequency_eV": 2.62, "rms_fermi_velocity_1e5_m_per_s": 3.13, "resistivity_times_mean_free_path_1e-16_ohm_m2": 24.1, "lowest_plasma_frequency_eV": 1.94, "highest_plasma_frequency_eV": 3.61, "resistivity_times_mean_free_path_along_best_axis_1e-16_ohm_m2": 13.9, "resistivity_times_mean_free_path_along_worst_axis_1e-16_ohm_m2": 38.0}, "ground_state": {"method": "r²SCAN", "program": "dft", "energy_above_hull_meV_per_atom": 68, "magnetic_order": "none"}, "notes_on_the_results": {"notes": ["The plasma frequency is 1.94 eV in the ab plane and 3.61 along c, with a root mean square of 2.62. On their own k-mesh, these sums have 0.51 states per eV and atom at the Fermi level.", "The resistivity times λ is 38.0 × 10⁻¹⁶ Ω m² in the ab plane and 13.9 along c, with a harmonic mean of 24.1.", "The remaining notes are on the crystal's structure and ground state.", "Another structure of this formula, a measured one (COD 1540890) in space group P6_3/mcm, lies 46 meV per atom below the crystal."]}, "run_times": {"this_property": ["r²SCAN single point with band energies, 13 runs (16 atoms, 160 k-points): from 8 s (bands at 42 k-points) to 68 s (bands at 1,091 k-points) on 16 vCPUs (AMD EPYC), summing to 7.6 min.", "BoltzTraP2, band interpolation and Boltzmann transport, 5 runs (16 atoms): from 3 s (8 bands, 42 irreducible k-points) to 12 s (9 bands, 1,170 irreducible k-points) on 4 vCPUs (AMD EPYC), summing to 28 s.", "BoltzTraP2, band interpolation and Boltzmann transport (16 atoms, 9 bands, 3,272 irreducible k-points): 80 s on 32 vCPUs (AMD EPYC).", "Together these used 2.8 vCPU-hours."]}}